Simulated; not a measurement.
{"formula": "BaAuSeF", "space_group": "Cmme", "property": "band gap under pressure", "method": {"name": "r²SCAN, from cells of slightly less and more volume with the shape and atoms relaxed, at 0 K", "program": "dft", "known_error": "In our tests of r²SCAN on nine mostly stiff crystals without moments, the gap's dE/d ln V was on average 1.0 eV from the measured one and its dE/dP 7 meV per GPa, though a soft crystal's error per GPa can be many times that."}, "notes": ["The slopes leave out spin–orbit coupling, which can change them.", "The remaining notes are on the crystal's structure and ground state.", "In our tests on compounds of Rh, Ir, Pd, Pt or Au with oxygen or a halogen, the gap in r²SCAN was typically 30 to 50% narrower than HSE06's, which may itself be too wide.", "With spin–orbit coupling a gap in r²SCAN is usually too narrow, so it needn't be nearer the real one than the gap without."], "caution": "Some of these results are doubtful; see the notes after them.", "values": {"gap_slope_with_pressure_meV_per_GPa": -17.6, "gap_slope_with_log_volume_eV": 0.87, "least_direct_gap_slope_with_log_volume_eV": 0.77, "hydrostatic_bulk_modulus_GPa": 49.3}, "structure": {"cell": {"a": 6.34, "b": 6.42, "c": 9.298}, "sites": [["Ba", "4g", 0, 0.25, 0.3456], ["Au", "4c", 0, 0, 0], ["Se", "4g", 0, 0.25, 0.7991], ["F", "4b", 0.25, 0, 0.5]], "relaxed_in": "r²SCAN", "starting_structure": "a guess, made by putting other elements into another crystal's structure, and relaxing or resizing it with learned potentials"}, "ground_state": {"method": "r²SCAN", "program": "dft", "energy_above_hull_meV_per_atom": 0, "band_gap_eV": 1.99, "band_gap_with_spin_orbit_eV": 1.82, "magnetic_order": "none"}, "notes_on_the_results": {"notes": ["With 2% less and more volume (steps of 0.02 in ln V), and the shape and atoms relaxed, the pressure changes by +1.03 and −0.94 GPa, which is a bulk modulus of 49.3 GPa. Each 1% of volume changes a by 0.40%, b by 0.28% and c by 0.32%.", "The r²SCAN gap changes by −17 meV when squeezed and by +18 meV when stretched, so dE/d ln V is 0.87 eV and dE/dP is −17.6 meV per GPa.", "The least direct gap changes by −15 meV when squeezed and by +16 meV when stretched, so its dE/d ln V is 0.77 eV and its dE/dP is −15.6 meV per GPa.", "A slope of under 1 eV in the volume is within the method's error, so even its sign is unsure."]}, "run_times": {"this_property": ["r²SCAN relaxation in a fixed cell, 8 runs (8 atoms, 192 k-points): from 8 s (2 steps) to 15 s (4 steps) on 16 vCPUs (AMD EPYC), summing to 88 s.", "r²SCAN single point with band energies, 3 runs (8 atoms, 48 k-points, bands at 43 k-points): 12 to 13 s each on 4 vCPUs (AMD EPYC), summing to 38 s.", "Together these used 26 vCPU-minutes."]}}